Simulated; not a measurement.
{"formula": "Ba4CePu3O12", "space_group": "Cm", "property": "relaxed structure and formation energy", "method": {"name": "r²SCAN+U (U = 1 eV on Ce and 1 eV on Pu)", "program": "dft", "known_error": "On 18 oxides and halides of Np and Pu in our tests, each left out of the fit of its elements' energies, it missed measured formation enthalpies by 0.04 eV per atom on average, but, partly against estimated enthalpies, it put some halides 0.05 to 0.27 too low."}, "notes": ["A learned potential took the relaxation's first steps, and DFT finished it. No distortion of lower symmetry was looked for, except any that an order of spins or orbitals brings, so the crystal may be unstable against one.", "The values with spin–orbit coupling rest on a further run, with no atom moved and the spins started along c. All the others leave it out.", "The hull is built from a list of measured and predicted phases of these elements, in the same method. Most of those were relaxed by a learned potential and then loosely by DFT, which in a few left the potential's cell as it was.", "The energies of the metals with a U, and of O₂, F₂ and Cl₂, each have a shift that is fitted to measured formation enthalpies.", "The density takes Pu's mass number as 244.", "A label such as Ba1 counts that element's sites, in the structure's order.", "The crystal's structure is within 0.1 Å of space group C2/m.", "The formation energy is relative to bcc Ba, Ce's fitted energy, Pu's fitted energy and O₂'s fitted energy.", "Our list of phases has no other structure of this formula, so none was compared.", "The moments on plutonium are the spins alone, without the orbital moment, which opposes the spin and is usually as large or larger. The real moments on plutonium, and their order, may be quite different, or they may vanish.", "Plutonium has no stable isotope, so this crystal is radioactive.", "The formation energy isn't corrected for spin–orbit coupling.", "In our tests on UO₂, CeO₂ and CeF₃, the gap in r²SCAN+U was about 1 to 3 eV too narrow (against the measured gaps in Chen and Kaltsoyannis, J. Phys. Chem. C 126, 11426, 2022; Lukens et al., Chemical Science, 2023; and Itoh et al., Journal of Luminescence, 2009).", "With spin–orbit coupling a gap in r²SCAN+U is usually too narrow, so it needn't be nearer the real one than the gap without.", "r²SCAN+U can choose the wrong magnetic order, or give one to a crystal that really has none."], "caution": "Some of these results are doubtful; see the notes after them.", "values": {"formation_energy_eV_per_atom": -3.391, "energy_above_hull_meV_per_atom": 17, "band_gap_eV": 1.38, "gap_is_direct": false, "least_direct_gap_eV": 1.43, "density_g_per_cm3": 7.85, "volume_Å3_per_atom": 17.08, "magnetic_order": "ferromagnetic", "kind_of_order_is_decided_in_this_method": true, "net_moment_μB_per_formula_unit": 12.0, "band_gap_with_spin_orbit_eV": 1.17, "dimensions_of_bonding": 3, "is_polar": false, "nearest_neighbours_Å": {"Pu–O": 2.22, "Ce–O": 2.24, "Ba–O": 2.68}, "neighbours": {"Ba1": "12 O (4 at 2.68 to 2.70 and 8 at 3.33 to 3.43 Å) [distorted BaO₁₂ cuboctahedron]", "Ba2": "8 O at 2.89 Å [BaO₈ cube; 4 more O at 3.54 to 3.55 Å]", "Ba3": "12 O at 2.85 to 3.36 Å", "Ce": "6 O (4 at 2.24 and 2 at 2.25 Å) [CeO₆ octahedron]", "Pu1 and Pu2": "6 O at 2.22 to 2.24 Å [PuO₆ octahedron]", "O1 and O2": "1 Pu at 2.22 to 2.23 Å, 1 Ce at 2.25 Å and 3 Ba (1 at 2.68 and 2 at 3.15 Å)", "O3 and O6": "1 Pu at 2.22 Å, 1 Ce at 2.24 Å and 4 Ba (2 at 2.85 to 2.89 and 2 at 3.34 to 3.43 Å)", "O4 and O5": "2 Pu at 2.23 Å (162° apart) and 4 Ba (2 at 2.86 to 2.89 and 2 at 3.33 to 3.42 Å)", "O7": "2 Pu at 2.23 and 2.24 Å (158° apart) and 3 Ba (1 at 2.70, 1 at 3.14 and 1 at 3.15 Å)"}, "shortest_distances_of_other_pairs_Å": {"Ba–Pu": 3.79, "Ba–Ce": 3.79}, "lowest_mixture_of_other_formulas": [{"formula": "BaPuO3", "space_group": "Pnma", "share_of_atoms": 0.5, "formation_energy_eV_per_atom": -3.381, "structure_is_from": "the Materials Project"}, {"formula": "Ba2CePuO6", "space_group": "P2_1/c", "share_of_atoms": 0.5, "formation_energy_eV_per_atom": -3.434, "structure_is_from": "Alexandria"}], "energy_above_that_mixture_meV_per_atom": 17}, "structure": {"cell": {"a": 8.78, "b": 12.476, "c": 7.617, "beta": 125.05}, "sites": [["Ba", "2a", 0, 0, 0], ["Ba", "2a", 0.4942, 0, 0.9998], ["Ba", "4b", 0.2446, 0.2501, 0.5004], ["Ce", "2a", 0.495, 0, 0.5006], ["Pu", "2a", 0.9943, 0, 0.4993], ["Pu", "4b", 0.2447, 0.2503, 0.0001], ["O", "2a", 0.2084, 0, 0.43], ["O", "2a", 0.7806, 0, 0.5698], ["O", "4b", 0.0781, 0.3727, 0.7478], ["O", "4b", 0.1581, 0.1253, 0.7491], ["O", "4b", 0.3301, 0.374, 0.2523], ["O", "4b", 0.4089, 0.1266, 0.2506], ["O", "4b", 0.4943, 0.2836, 0.9995]], "relaxed_in": "r²SCAN+U (U = 1 eV on Ce and 1 eV on Pu)", "before_relaxation": {"source": "a calculated one from the Alexandria database", "space_group": "Im-3m", "cell": {"a": 8.856}, "sites": [["Ba", "8c", 0.25, 0.25, 0.25], ["Ce", "2a", 0, 0, 0], ["Pu", "6b", 0, 0.5, 0.5], ["O", "12d", 0.25, 0, 0.5], ["O", "12e", 0.2534, 0, 0]]}}, "notes_on_the_results": {"notes": ["The crystal's relaxation began in space group Im-3m with 20 atoms in the primitive cell, and didn't keep that symmetry.", "Through its 12 O, Ba1 shares faces with 6 Ba, 2 Ce and 6 Pu, and corners with 8 Ba. Through its 8 O, Ba2 shares faces with 2 Ba, edges with 4 Ba, 2 Ce and 6 Pu, and corners with 8 Ba. Through its 12 O, Ba3 shares faces with 4 Ba, 2 Ce and 6 Pu, edges with 2 Ba, and corners with 12 Ba. Through its 6 O, Ce shares faces with 6 Ba, edges with 2 Ba, and corners with 6 Pu. Through its 6 O, each Pu shares faces with 6 Ba, edges with 2 Ba, and corners with 2 Ce and 4 Pu (Pu–O–Pu 158 to 162°).", "Occupations of the f shells' natural orbitals, out of 1 for each spin, with U = 1 eV on Ce and 1 eV on Pu: Ce, majority 0.13, 0.12, 0.10, 0.05, 0.04 × 2, 0.00 and minority 0.11 × 3, 0.04 × 3, 0.00; Pu2, majority 0.99 × 2, 0.98 × 2, 0.18, 0.17, 0.12 and minority 0.12 × 2, 0.11, 0.04 × 3, 0.00; Pu1, majority 0.99 × 2, 0.98 × 2, 0.17 × 2, 0.12 and minority 0.12 × 2, 0.11, 0.04 × 3, 0.00. These 5f orbitals are found without spin–orbit coupling, which would mix them, so the real states are combinations of them.", "The electrons with a U may settle in several states, and this is the lowest that a search found in this cell. The orbitals with a U have less symmetry than the starting structure, and the atoms were free to follow. An order of f orbitals can distort a crystal far more here than it really does.", "The band gap is indirect, from Γ to the zone-boundary point k = (0, 1, 0.5). Both edges of the gap belong to the majority spin. The least direct gap within one spin lies at Γ. Here k is in the reciprocal axes of the conventional cell."]}, "run_times": {"relaxation_and_ground_state": ["The learned potential PET-OMat, first guess at the structure, which DFT may not use (20 atoms): 12 s on 4 vCPUs (AMD EPYC).", "r²SCAN+U single point, 15 runs (20 atoms, spin-polarised): from 29 s to 13 min (both of those: 3×3×3 k-mesh) on 4 vCPUs (Intel Xeon), summing to 44 min.", "r²SCAN+U single point, 23 runs (spin-polarised): from 45 s (20 atoms, 40 k-points, light settings) to 20 min (40 atoms, 96 k-points) on 16 vCPUs (Intel Xeon), summing to 96 min.", "r²SCAN+U search for the lowest filling of the orbitals, 4 runs (spin-polarised, light settings): from 2.2 min (20 atoms, 2×2×2 k-mesh) to 9.6 min (40 atoms, 4 k-points) on 4 vCPUs (Intel Xeon), summing to 23 min.", "r²SCAN+U relaxation (20 atoms, 3×3×3 k-mesh, spin-polarised, 6 steps): 5.4 min on 4 vCPUs (Intel Xeon).", "r²SCAN+U relaxation, 9 runs (spin-polarised): from 68 s (20 atoms, 3×3×3 k-mesh, 5 steps) to 1.8 h (40 atoms, 128 k-points, 9 steps) on 16 vCPUs, summing to 3.9 h.", "r²SCAN+U relaxation, 2 runs (80 atoms, spin-polarised): 43 min (64 k-points, 3 steps) and 2.4 h (48 k-points, 4 steps) on 32 vCPUs (Intel Xeon).", "r²SCAN+U relaxation, with its SCF unconverged (20 atoms, 3×3×3 k-mesh, spin-polarised, 1 step): 5.6 min on 16 vCPUs (Intel Xeon).", "r²SCAN+U single point with band energies, 3 runs (20 atoms, spin-polarised): from 54 s (3×3×3 k-mesh, bands at 13 k-points) to 3.1 min (105 k-points, bands at 83 k-points) on 16 vCPUs (Intel Xeon), summing to 6.1 min.", "r²SCAN+U+SOC single point with band energies, 2 runs (20 atoms, 3×3×3 k-mesh): 15 min (bands at 13 k-points) and 60 min (with a search for the band edges over many further k-points) on 16 vCPUs (Intel Xeon).", "Together these used 215 vCPU-hours."]}}